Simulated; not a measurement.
{"formula": "Cs2K3CuSb2", "space_group": "R-3m", "property": "refractive index and optical absorption", "method": {"name": "r²SCAN+rVV10 by independent particles, moved to HSE06's gap, without excitons, local fields, phonons or spin–orbit coupling", "program": "dft", "known_error": "In our tests on 54 crystals with direct gaps over 1.2 eV, it missed the refractive index measured below the gap by 3% on average, while Abbe numbers were about a quarter too high, and absorption near the edge was often only half the measured."}, "notes": ["If p, d or f levels of Sb form a band edge, spin–orbit coupling mixes them, which can brighten a weak or forbidden transition, though not one that parity forbids.", "The onsets share the error of HSE06's gap. In our tests on 80 compounds of Cu or Ag, HSE06 missed the measured gap by 0.35 eV on average, and was usually too narrow.", "The remaining notes are on the crystal's structure and ground state.", "The gap in r²SCAN+rVV10 is typically 20 to 30% too narrow, by our tests.", "With spin–orbit coupling a gap in r²SCAN+rVV10 is usually too narrow, so it needn't be nearer the real one than the gap without."], "caution": "Some of these results are doubtful; see the notes after them.", "values": {"refractive_index_at_long_wavelengths": 2.54, "electronic_permittivity": 6.43, "refractive_index_at_589_nm": 3.31, "refractive_index_at_589_nm_by_polarisation": {"across c": 3.04, "along c": 3.8}, "birefringence_at_long_wavelengths": 0.288, "birefringence_at_589_nm": 0.758, "abbe_number": null, "onset_of_direct_absorption_at_1_per_μm_eV": 2.16, "onset_above_band_gap_eV": 0.42, "onset_of_direct_absorption_at_10_per_μm_eV": 2.29, "direct_absorption_at_589_nm_per_μm": 0.49, "efficiency_of_an_ideal_solar_cell_0.5_μm_thick_by_direct_absorption_percent": 16.4}, "structure": {"cell": {"a": 6.11, "c": 27.984}, "sites": [["Cs", "6c", 0, 0, 0.1418], ["K", "3a", 0, 0, 0], ["K", "6c", 0, 0, 0.2858], ["Cu", "3b", 0, 0, 0.5], ["Sb", "6c", 0, 0, 0.4107]], "relaxed_in": "r²SCAN+rVV10", "starting_structure": "a calculated one from the Open Quantum Materials Database"}, "ground_state": {"method": "r²SCAN+rVV10", "program": "dft", "energy_above_hull_meV_per_atom": 24, "magnetic_order": "none"}, "notes_on_the_results": {"notes": ["Every transition is moved up by 0.22 eV, which makes the least direct gap 1.87 eV, as in HSE06. The band gap in HSE06 is 1.73 eV, and without phonons nothing is absorbed between the two.", "The transition across r²SCAN+rVV10's least direct gap, at Γ, is forbidden or nearly so: its Kane energy 2|p|²/m is under 0.01 eV. The first transition at that point whose mean Kane energy is 1 eV or more lies 0.43 eV higher.", "Up to 9 eV, the mean ε₂, smoothed by 0.1 eV, has a peak of 11 at 3.9 eV.", "Light of 589 nm lies above the direct gap, so the index there is the real part of a complex one, which we haven't tested and which can change fast with the wavelength. The mean index rises by 0.5593 from 656 to 486 nm, for an Abbe number of 4.1, which doesn't count, since the crystal absorbs at or near those wavelengths.", "Sunlight (AM1.5G) offers 21.5 mA/cm² above the band gap of 1.73 eV, of which a film 500 nm thick on a mirror, with no reflection at its front, absorbs 12.5 by direct transitions. With only the radiative loss of a perfect absorber with that gap, a film's efficiency would be 16.4%.", "Spin–orbit coupling, which is left out, narrows the least direct gap by 0.15 eV, and may move the onsets by as much. The absorption at 589 nm could then be much stronger."]}, "run_times": {"this_property": ["HSE06 single point with band energies (8 atoms, 32 k-points, bands at 1 k-point): 13 s on 16 vCPUs (Intel Xeon).", "r²SCAN+rVV10 single point with independent-particle optics (8 atoms, 64 k-points, 99 bands, k·p interpolation between the k-points): 40 s on 4 vCPUs (Intel Xeon).", "r²SCAN+rVV10 single point with independent-particle optics (8 atoms, 64 k-points, 1 k-point for the optics, 18 empty bands): 31 s on 4 vCPUs (Intel Xeon).", "Together these used 8.2 vCPU-minutes."]}}